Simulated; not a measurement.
{"pair": "Si–Xe", "atomic_numbers": [14, 54], "series": ["Short-range repulsion between Si and another atom", "Short-range repulsion between Xe and another atom"], "about": "The energy of two neutral atoms as they're pushed together, over that of the separate atoms in the same method. It sets how an ion scatters and slows in plasma etching, sputtering and implantation. Each value is that of the lowest electronic state found with the nuclei at rest. A real collision can be too fast to stay in that state, and can eject electrons, and in a solid the neighbours change the last few eV.", "method": "All-electron calculations in PySCF, spin-unrestricted, with scalar relativity (spin-free X2C), Gaussian nuclei, density fitting and no spin–orbit coupling. The basis is Dyall's uncontracted all-electron triple-zeta one, to which we added even-tempered diffuse functions, and d and f functions in its gaps. It has no counterpoise correction. Of the functionals, r²SCAN is the main one, and only ωB97M-V has a term for dispersion.", "search": "At each distance r²SCAN searched the spins and the numbers of filled σ, π, δ and φ orbitals, in the like double-zeta basis, with real orbitals and the symmetry C2v. It moved one electron at a time, tried the neighbouring distances' configurations and orbitals, and tried opposite spins on the two atoms. The other methods ranked up to twelve of its configurations within 2 eV of its lowest, in that basis. Its own lowest few and each of theirs were then run in the triple-zeta basis, where each method gives its lowest. They all start from r²SCAN's orbitals, so they can miss a state that it puts higher or lacks, as where Hartree–Fock would part the two spins further, or slide into another of the same symmetry. No solution's stability was tested, so one may be a saddle point, and too high. For each free atom, up to eight within 2 eV were run in every method. A d-block atom was also run from every high-spin filling of its s and d orbitals, and of their hybrids. Under about 100 eV, Hartree–Fock then made a like search of its own for the pair, and gives the lower of its two results. MP2 and CCSD(T) weren't run on that search's states.", "correlated_methods": "CCSD(T) is unrestricted MP2 in the triple-zeta basis, plus the difference between CCSD(T) and MP2 in the double-zeta one, without its highest empty orbitals. For the pair it's the lowest over the configurations that are lowest in r²SCAN, ωB97M-V or MP2. A run with an amplitude over 0.6 has broken down, and isn't counted, for the pair or for an atom. CCSD(T) also needs the same Hartree–Fock determinant in both bases. So under 100 eV it isn't given where a jump in the difference between their MP2 correlation energies suggests otherwise, as at about 0.2% of points. MP2 and CCSD(T) correlate the outer 22 of the 68 electrons, and are given only at distances where a gap still lies between those and the rest. In MP2 tests of four heavy pairs that freeze shallow shells, that raised the repulsion by up to 4% at 20 to 110 eV, and by up to 16% at a few eV.", "formulas": "ZBL, Kr–C and Molière aren't calculations of this pair. They're the general screened Coulomb formulas that simulators of sputtering and implantation use, with the last two on Firsov's screening length, as in SDTrimSP's manual (Mutzke et al., report IPP 2019-02).", "numerical_checks": "A sample of 89 pairs was searched again, about twice as widely. Atoms with open d shells are the hardest to search, and there is one such atom in 39 of those pairs, and two in 14. Of the sample's 1845 distances, the second search was over 0.05 eV lower at 5 (at worst by 0.08 eV, for Mg–La at 2.2 Å, or 4% of its energy of 2.11 eV), and the first at 4 (at worst by 0.12 eV, for Br–Zr at 2 Å, or 7.1% of its energy of -1.67 eV). At 24 test geometries of 12 pairs, a much finer grid, exact integrals on the same density, and dropping fewer nearly dependent functions each moved r²SCAN's repulsion by at most 0.004 eV, and at most 0.7%.", "lab_check": "This sort of pair hasn't been checked against measurements, which we have only for pairs of noble gases. Pairs of noble gases missed our check against 26 curves of 14 pairs, which were fitted to the scattering of fast beams between 1954 and 1974, and mostly come from one review (Leonas, Sov. Phys. Usp. 15, 266 (1973)). At the middles of those curves, from 0.4 to 78 eV, r²SCAN's closest approach is off by a mean 5.4% (the mark was 5%, the signed mean is +3.7% and the worst 13%), CCSD(T)'s by 5.4% and the ZBL formula's by 9.7%. In its changes between pairs, of a mean 0.61 Å, r²SCAN is off by 21% (the mark was a third), with the right sign in 219 of the 222 over 0.1 Å.", "free_atoms_in_r²SCAN": {"Si": {"spin": 2, "highest_filled_level_eV": -4.9}, "Xe": {"spin": 0, "highest_filled_level_eV": -8.59}}, "energies_eV": [{"distance_Å": 0.25, "r²SCAN": 7985.6, "LDA": 7965.7, "PBE0": 7982.3, "ωB97M-V": 7986.8, "Hartree–Fock": 7999.7, "ZBL": 8082.7, "Kr–C": 7873.7, "Molière": 7866.3}, {"distance_Å": 0.3, "r²SCAN": 5330.5, "LDA": 5312.9, "PBE0": 5328.0, "ωB97M-V": 5332.1, "Hartree–Fock": 5345.5, "ZBL": 5255.9, "Kr–C": 5149.0, "Molière": 5322.7}, {"distance_Å": 0.35, "r²SCAN": 3668.2, "LDA": 3652.9, "PBE0": 3666.0, "ωB97M-V": 3669.8, "Hartree–Fock": 3682.3, "ZBL": 3566.3, "Kr–C": 3506.2, "Molière": 3769.5}, {"distance_Å": 0.4, "r²SCAN": 2581.4, "LDA": 2567.8, "PBE0": 2579.8, "ωB97M-V": 2582.9, "Hartree–Fock": 2596.0, "ZBL": 2501.7, "Kr–C": 2462.3, "Molière": 2756.6}, {"distance_Å": 0.45, "r²SCAN": 1873.1, "LDA": 1861.4, "PBE0": 1872.1, "ωB97M-V": 1874.7, "Hartree–Fock": 1886.1, "MP2": 1881.7, "CCSD(T)": 1882.3, "ZBL": 1802.5, "Kr–C": 1772.4, "Molière": 2063.3}, {"distance_Å": 0.5, "r²SCAN": 1400.6, "LDA": 1390.5, "PBE0": 1399.8, "ωB97M-V": 1402.2, "Hartree–Fock": 1413.0, "MP2": 1408.5, "CCSD(T)": 1409.1, "ZBL": 1327.5, "Kr–C": 1302.3, "Molière": 1571.0}, {"distance_Å": 0.6, "r²SCAN": 840.4, "LDA": 832.0, "PBE0": 839.6, "ωB97M-V": 841.2, "Hartree–Fock": 850.3, "MP2": 847.0, "CCSD(T)": 847.2, "ZBL": 758.2, "Kr–C": 738.8, "Molière": 944.5}, {"distance_Å": 0.7, "r²SCAN": 514.0, "LDA": 507.6, "PBE0": 513.5, "ωB97M-V": 514.8, "Hartree–Fock": 521.5, "MP2": 518.7, "CCSD(T)": 519.0, "ZBL": 456.3, "Kr–C": 441.3, "Molière": 587.0}, {"distance_Å": 0.8, "r²SCAN": 322.4, "LDA": 317.7, "PBE0": 322.1, "ωB97M-V": 323.1, "Hartree–Fock": 327.8, "MP2": 325.3, "CCSD(T)": 325.5, "ZBL": 285.4, "Kr–C": 274.1, "Molière": 373.1}, {"distance_Å": 0.9, "r²SCAN": 212.0, "LDA": 208.5, "PBE0": 211.8, "ωB97M-V": 212.6, "Hartree–Fock": 216.1, "MP2": 213.7, "CCSD(T)": 214.0, "ZBL": 183.9, "Kr–C": 175.3, "Molière": 241.1}, {"distance_Å": 1.0, "r²SCAN": 145.3, "LDA": 142.5, "PBE0": 145.2, "ωB97M-V": 145.9, "Hartree–Fock": 148.8, "MP2": 146.5, "CCSD(T)": 146.8, "ZBL": 121.5, "Kr–C": 114.7, "Molière": 157.8}, {"distance_Å": 1.1, "r²SCAN": 102.3, "LDA": 99.92, "PBE0": 102.2, "ωB97M-V": 102.8, "Hartree–Fock": 105.4, "MP2": 103.2, "CCSD(T)": 103.5, "ZBL": 81.91, "Kr–C": 76.35, "Molière": 104.3}, {"distance_Å": 1.2, "r²SCAN": 72.74, "LDA": 70.62, "PBE0": 72.6, "ωB97M-V": 73.09, "Hartree–Fock": 75.59, "MP2": 73.4, "CCSD(T)": 73.69, "ZBL": 56.24, "Kr–C": 51.5, "Molière": 69.53}, {"distance_Å": 1.3, "r²SCAN": 51.54, "LDA": 49.66, "PBE0": 51.39, "ωB97M-V": 51.81, "Hartree–Fock": 54.12, "MP2": 52.02, "CCSD(T)": 52.33, "ZBL": 39.26, "Kr–C": 35.11, "Molière": 46.68}, {"distance_Å": 1.4, "r²SCAN": 36.17, "LDA": 34.54, "PBE0": 36.04, "ωB97M-V": 36.41, "Hartree–Fock": 38.49, "MP2": 36.55, "CCSD(T)": 36.85, "ZBL": 27.82, "Kr–C": 24.14, "Molière": 31.52}, {"distance_Å": 1.5, "r²SCAN": 25.13, "LDA": 23.75, "PBE0": 25.03, "ωB97M-V": 25.36, "Hartree–Fock": 27.2, "MP2": 25.46, "CCSD(T)": 25.73, "ZBL": 19.99, "Kr–C": 16.71, "Molière": 21.4}, {"distance_Å": 1.6, "r²SCAN": 17.31, "LDA": 16.15, "PBE0": 17.24, "ωB97M-V": 17.55, "Hartree–Fock": 19.16, "MP2": 17.61, "CCSD(T)": 17.86, "ZBL": 14.55, "Kr–C": 11.63, "Molière": 14.59}, {"distance_Å": 1.8, "r²SCAN": 8.006, "LDA": 7.187, "PBE0": 8.001, "ωB97M-V": 8.28, "Hartree–Fock": 9.505, "MP2": 8.313, "CCSD(T)": 8.499, "ZBL": 7.972, "Kr–C": 5.714, "Molière": 6.86}, {"distance_Å": 2.0, "r²SCAN": 3.543, "LDA": 2.929, "PBE0": 3.564, "ωB97M-V": 3.825, "Hartree–Fock": 4.777, "MP2": 3.85, "CCSD(T)": 3.986, "ZBL": 4.543, "Kr–C": 2.846, "Molière": 3.265}, {"distance_Å": 2.2, "r²SCAN": 1.438, "LDA": 0.941, "PBE0": 1.462, "ωB97M-V": 1.695, "Hartree–Fock": 2.457, "MP2": 1.724, "CCSD(T)": 1.824, "ZBL": 2.672, "Kr–C": 1.433, "Molière": 1.57}, {"distance_Å": 2.4, "r²SCAN": 0.468, "LDA": 0.047, "PBE0": 0.486, "ωB97M-V": 0.676, "Hartree–Fock": 1.298, "MP2": 0.713, "CCSD(T)": 0.787, "ZBL": 1.612, "Kr–C": 0.728, "Molière": 0.761}, {"distance_Å": 2.6, "r²SCAN": 0.045, "LDA": -0.315, "PBE0": 0.056, "ωB97M-V": 0.197, "Hartree–Fock": 0.701, "MP2": 0.237, "CCSD(T)": 0.293, "ZBL": 0.992, "Kr–C": 0.372, "Molière": 0.372}, {"distance_Å": 2.8, "r²SCAN": -0.119, "LDA": -0.421, "PBE0": -0.11, "ωB97M-V": -0.016, "Hartree–Fock": 0.384, "MP2": 0.019, "CCSD(T)": 0.063, "ZBL": 0.62, "Kr–C": 0.192, "Molière": 0.183}], "closest_approach": {"about": "The turning point of a head-on collision with that energy in the centre-of-mass frame, by interpolating each method's energies.", "values": [{"energy_eV": 1, "distance_Å": {"r²SCAN": 2.271, "LDA": 2.191, "PBE0": 2.276, "ωB97M-V": 2.32, "Hartree–Fock": 2.484, "MP2": 2.327, "CCSD(T)": 2.345, "ZBL": 2.597, "Kr–C": 2.306, "Molière": 2.324}, "formulas'_errors_in_%_of_r²SCAN's_distance": {"ZBL": 14.3, "Kr–C": 1.5, "Molière": 2.3}, "of_the_methods_but_Hartree–Fock": {"spread_in_%_of_r²SCAN's_distance": 6.8, "against_ZBL": "all stop the atoms closer together"}}, {"energy_eV": 3, "distance_Å": {"r²SCAN": 2.039, "LDA": 1.995, "PBE0": 2.041, "ωB97M-V": 2.061, "Hartree–Fock": 2.139, "MP2": 2.063, "CCSD(T)": 2.074, "ZBL": 2.156, "Kr–C": 1.985, "Molière": 2.023}, "formulas'_errors_in_%_of_r²SCAN's_distance": {"ZBL": 5.7, "Kr–C": -2.7, "Molière": -0.8}, "of_the_methods_but_Hartree–Fock": {"spread_in_%_of_r²SCAN's_distance": 3.9, "against_ZBL": "all stop the atoms closer together"}}, {"energy_eV": 10, "distance_Å": {"r²SCAN": 1.743, "LDA": 1.72, "PBE0": 1.743, "ωB97M-V": 1.75, "Hartree–Fock": 1.785, "MP2": 1.751, "CCSD(T)": 1.756, "ZBL": 1.723, "Kr–C": 1.642, "Molière": 1.7}, "formulas'_errors_in_%_of_r²SCAN's_distance": {"ZBL": -1.2, "Kr–C": -5.8, "Molière": -2.5}, "of_the_methods_but_Hartree–Fock": {"spread_in_%_of_r²SCAN's_distance": 2.1, "against_ZBL": "they disagree on the sign"}}, {"energy_eV": 30, "distance_Å": {"r²SCAN": 1.452, "LDA": 1.438, "PBE0": 1.451, "ωB97M-V": 1.454, "Hartree–Fock": 1.472, "MP2": 1.455, "CCSD(T)": 1.457, "ZBL": 1.378, "Kr–C": 1.342, "Molière": 1.413}, "formulas'_errors_in_%_of_r²SCAN's_distance": {"ZBL": -5.1, "Kr–C": -7.6, "Molière": -2.7}, "of_the_methods_but_Hartree–Fock": {"spread_in_%_of_r²SCAN's_distance": 1.3, "against_ZBL": "all stop the atoms farther apart"}}, {"energy_eV": 100, "distance_Å": {"r²SCAN": 1.107, "LDA": 1.1, "PBE0": 1.106, "ωB97M-V": 1.108, "Hartree–Fock": 1.116, "MP2": 1.109, "CCSD(T)": 1.11, "ZBL": 1.049, "Kr–C": 1.033, "Molière": 1.11}, "formulas'_errors_in_%_of_r²SCAN's_distance": {"ZBL": -5.2, "Kr–C": -6.6, "Molière": 0.3}, "of_the_methods_but_Hartree–Fock": {"spread_in_%_of_r²SCAN's_distance": 0.9, "against_ZBL": "all stop the atoms farther apart"}}, {"energy_eV": 300, "distance_Å": {"r²SCAN": 0.816, "LDA": 0.813, "PBE0": 0.816, "ωB97M-V": 0.817, "Hartree–Fock": 0.82, "MP2": 0.818, "CCSD(T)": 0.819, "ZBL": 0.789, "Kr–C": 0.78, "Molière": 0.85}, "formulas'_errors_in_%_of_r²SCAN's_distance": {"ZBL": -3.4, "Kr–C": -4.4, "Molière": 4.0}, "of_the_methods_but_Hartree–Fock": {"spread_in_%_of_r²SCAN's_distance": 0.7, "against_ZBL": "all stop the atoms farther apart"}}, {"energy_eV": 1000, "distance_Å": {"r²SCAN": 0.565, "LDA": 0.563, "PBE0": 0.565, "ωB97M-V": 0.565, "Hartree–Fock": 0.567, "MP2": 0.566, "CCSD(T)": 0.566, "ZBL": 0.549, "Kr–C": 0.545, "Molière": 0.588}, "formulas'_errors_in_%_of_r²SCAN's_distance": {"ZBL": -2.8, "Kr–C": -3.5, "Molière": 4.1}, "of_the_methods_but_Hartree–Fock": {"spread_in_%_of_r²SCAN's_distance": 0.6, "against_ZBL": "all stop the atoms farther apart"}}, {"energy_eV": 3000, "distance_Å": {"r²SCAN": 0.3781, "LDA": 0.3774, "PBE0": 0.378, "ωB97M-V": 0.3782, "Hartree–Fock": 0.3788, "ZBL": 0.3739, "Kr–C": 0.3716, "Molière": 0.3861}, "formulas'_errors_in_%_of_r²SCAN's_distance": {"ZBL": -1.1, "Kr–C": -1.7, "Molière": 2.1}, "of_the_methods_but_Hartree–Fock": {"spread_in_%_of_r²SCAN's_distance": 0.2, "against_ZBL": "all stop the atoms farther apart"}}]}, "momentum_transfer_cross_section": {"about": "The classical scattering integral of 1 − cos θ over the impact area, at that energy in the centre-of-mass frame, by our own quadrature. A calculated curve counts only where it's positive, so the pair's attraction is left out. The nuclear stopping is the energy that the moving atom loses to one at rest, integrated over the impact area, and so is that area times half its loss in a head-on collision. It's for the elements' mean masses, and leaves out electronic stopping.", "values": [{"energy_eV": 100, "area_Å²": {"r²SCAN": 4.64, "LDA": 4.58, "PBE0": 4.63, "ωB97M-V": 4.64, "Hartree–Fock": 4.72, "MP2": 4.65, "CCSD(T)": 4.66, "ZBL": 4.09, "Kr–C": 3.95, "Molière": 4.5}, "formulas'_errors_in_%_of_r²SCAN's_area": {"ZBL": -11.9, "Kr–C": -14.8, "Molière": -3.0}, "nuclear_stopping": {"Si on Xe": {"energy_in_the_laboratory_eV": 121, "eV_Å²": {"r²SCAN": 163.0, "ZBL": 144.0}}, "Xe on Si": {"energy_in_the_laboratory_eV": 567, "eV_Å²": {"r²SCAN": 764.0, "ZBL": 673.0}}}}, {"energy_eV": 300, "area_Å²": {"r²SCAN": 2.61, "LDA": 2.58, "PBE0": 2.6, "ωB97M-V": 2.61, "Hartree–Fock": 2.63, "MP2": 2.62, "CCSD(T)": 2.62, "ZBL": 2.38, "Kr–C": 2.33, "Molière": 2.74}, "formulas'_errors_in_%_of_r²SCAN's_area": {"ZBL": -8.5, "Kr–C": -10.5, "Molière": 5.3}, "nuclear_stopping": {"Si on Xe": {"energy_in_the_laboratory_eV": 364, "eV_Å²": {"r²SCAN": 276.0, "ZBL": 252.0}}, "Xe on Si": {"energy_in_the_laboratory_eV": 1702, "eV_Å²": {"r²SCAN": 1290.0, "ZBL": 1180.0}}}}, {"energy_eV": 1000, "area_Å²": {"r²SCAN": 1.29, "LDA": 1.28, "PBE0": 1.29, "ωB97M-V": 1.29, "Hartree–Fock": 1.3, "MP2": 1.3, "CCSD(T)": 1.3, "ZBL": 1.21, "Kr–C": 1.19, "Molière": 1.4}, "formulas'_errors_in_%_of_r²SCAN's_area": {"ZBL": -6.6, "Kr–C": -8.1, "Molière": 8.6}, "nuclear_stopping": {"Si on Xe": {"energy_in_the_laboratory_eV": 1214, "eV_Å²": {"r²SCAN": 456.0, "ZBL": 425.0}}, "Xe on Si": {"energy_in_the_laboratory_eV": 5675, "eV_Å²": {"r²SCAN": 2130.0, "ZBL": 1990.0}}}}, {"energy_eV": 3000, "area_Å²": {"r²SCAN": 0.607, "LDA": 0.604, "PBE0": 0.607, "ωB97M-V": 0.608, "Hartree–Fock": 0.61, "ZBL": 0.587, "Kr–C": 0.58, "Molière": 0.654}, "formulas'_errors_in_%_of_r²SCAN's_area": {"ZBL": -3.3, "Kr–C": -4.4, "Molière": 7.7}, "nuclear_stopping": {"Si on Xe": {"energy_in_the_laboratory_eV": 3642, "eV_Å²": {"r²SCAN": 642.0, "ZBL": 621.0}}, "Xe on Si": {"energy_in_the_laboratory_eV": 17025, "eV_Å²": {"r²SCAN": 3000.0, "ZBL": 2900.0}}}}]}, "electronic_states": {"about": "In r²SCAN. The screening is the energy as a share of the bare nuclei's repulsion. The spin is the excess of electrons with one spin over those with the other, or 2S. Where S² is well over S(S + 1), the determinant mixes several spin states, and its spin needn't be the true ground state's. Other methods' spins are given where their lowest configuration's differs. A dipole is positive if the second atom's end is. The next configuration's energy is over the lowest's, and is given only where one that was run lies within 1 eV. It has to differ in its numbers of σ, π, δ or φ electrons, or of doubly filled orbitals.", "values": [{"distance_Å": 0.25, "screening": 0.183, "electrons": "27 σ, 29 π, 12 δ", "spin": 2, "S²": 2.0, "highest_filled_level_eV": -2.66, "dipole_D": 1.35, "spin_in_other_methods": {"LDA": 0, "ωB97M-V": 0}, "next_configuration_eV": 0.35, "starts_tried": 15}, {"distance_Å": 0.3, "screening": 0.147, "electrons": "27 σ, 29 π, 12 δ", "spin": 2, "S²": 2.0, "highest_filled_level_eV": -2.91, "dipole_D": 1.43, "next_configuration_eV": 0.14, "starts_tried": 18}, {"distance_Å": 0.35, "screening": 0.118, "electrons": "26 σ, 30 π, 12 δ", "spin": 2, "S²": 2.01, "highest_filled_level_eV": -2.47, "dipole_D": -4.11, "next_configuration_eV": 0.5, "starts_tried": 19}, {"distance_Å": 0.4, "screening": 0.0949, "electrons": "27 σ, 29 π, 12 δ", "spin": 2, "S²": 2.0, "highest_filled_level_eV": -1.92, "dipole_D": -2.7, "next_configuration_eV": 0.61, "starts_tried": 22}, {"distance_Å": 0.45, "screening": 0.0774, "electrons": "28 σ, 29 π, 11 δ", "spin": 2, "S²": 2.01, "highest_filled_level_eV": -2.17, "dipole_D": -1.84, "spin_in_other_methods": {"Hartree–Fock": 4}, "next_configuration_eV": 0.76, "starts_tried": 24}, {"distance_Å": 0.5, "screening": 0.0643, "electrons": "28 σ, 30 π, 10 δ", "spin": 4, "S²": 6.01, "highest_filled_level_eV": -3.18, "dipole_D": -2.39, "next_configuration_eV": 0.98, "starts_tried": 23}, {"distance_Å": 0.6, "screening": 0.0463, "electrons": "30 σ, 29 π, 9 δ", "spin": 2, "S²": 2.01, "highest_filled_level_eV": -3.33, "dipole_D": 1.12, "next_configuration_eV": 0.23, "starts_tried": 24}, {"distance_Å": 0.7, "screening": 0.0331, "electrons": "30 σ, 29 π, 9 δ", "spin": 2, "S²": 2.02, "highest_filled_level_eV": -3.12, "dipole_D": 3.51, "next_configuration_eV": 0.36, "starts_tried": 20}, {"distance_Å": 0.8, "screening": 0.0237, "electrons": "30 σ, 29 π, 9 δ", "spin": 2, "S²": 2.06, "highest_filled_level_eV": -3.16, "dipole_D": 4.47, "next_configuration_eV": 0.15, "starts_tried": 23}, {"distance_Å": 0.9, "screening": 0.0175, "electrons": "30 σ, 30 π, 8 δ", "spin": 2, "S²": 2.01, "highest_filled_level_eV": -3.68, "dipole_D": 4.19, "next_configuration_eV": 0.13, "starts_tried": 20}, {"distance_Å": 1.0, "screening": 0.0134, "electrons": "30 σ, 30 π, 8 δ", "spin": 2, "S²": 2.01, "highest_filled_level_eV": -3.58, "dipole_D": 4.11, "next_configuration_eV": 0.7, "starts_tried": 18}, {"distance_Å": 1.1, "screening": 0.0103, "electrons": "30 σ, 30 π, 8 δ", "spin": 2, "S²": 2.02, "highest_filled_level_eV": -3.54, "dipole_D": 3.78, "starts_tried": 18}, {"distance_Å": 1.2, "screening": 0.00802, "electrons": "30 σ, 30 π, 8 δ", "spin": 2, "S²": 2.02, "highest_filled_level_eV": -3.54, "dipole_D": 3.55, "starts_tried": 16}, {"distance_Å": 1.3, "screening": 0.00615, "electrons": "30 σ, 30 π, 8 δ", "spin": 2, "S²": 2.02, "highest_filled_level_eV": -3.57, "dipole_D": 3.53, "starts_tried": 17}, {"distance_Å": 1.4, "screening": 0.00465, "electrons": "30 σ, 30 π, 8 δ", "spin": 2, "S²": 2.02, "highest_filled_level_eV": -3.62, "dipole_D": 3.65, "starts_tried": 17}, {"distance_Å": 1.5, "screening": 0.00346, "electrons": "30 σ, 30 π, 8 δ", "spin": 2, "S²": 2.02, "highest_filled_level_eV": -3.68, "dipole_D": 3.83, "starts_tried": 14}, {"distance_Å": 1.6, "screening": 0.00254, "electrons": "30 σ, 30 π, 8 δ", "spin": 2, "S²": 2.02, "highest_filled_level_eV": -3.76, "dipole_D": 3.98, "starts_tried": 11}, {"distance_Å": 1.8, "screening": 0.00132, "electrons": "30 σ, 30 π, 8 δ", "spin": 2, "S²": 2.02, "highest_filled_level_eV": -3.9, "dipole_D": 4.11, "starts_tried": 10}, {"distance_Å": 2.0, "screening": 0.000651, "electrons": "30 σ, 30 π, 8 δ", "spin": 2, "S²": 2.02, "highest_filled_level_eV": -4.02, "dipole_D": 3.98, "starts_tried": 10}, {"distance_Å": 2.2, "screening": 0.000291, "electrons": "30 σ, 30 π, 8 δ", "spin": 2, "S²": 2.02, "highest_filled_level_eV": -4.13, "dipole_D": 3.67, "starts_tried": 10}, {"distance_Å": 2.4, "screening": 0.000103, "electrons": "30 σ, 30 π, 8 δ", "spin": 2, "S²": 2.02, "highest_filled_level_eV": -4.23, "dipole_D": 3.24, "starts_tried": 10}, {"distance_Å": 2.6, "screening": 1.07e-05, "electrons": "30 σ, 30 π, 8 δ", "spin": 2, "S²": 2.02, "highest_filled_level_eV": -4.33, "dipole_D": 2.78, "starts_tried": 10}, {"distance_Å": 2.8, "screening": -3.06e-05, "electrons": "30 σ, 30 π, 8 δ", "spin": 2, "S²": 2.01, "highest_filled_level_eV": -4.42, "dipole_D": 2.32, "starts_tried": 10}]}, "convergence_with_the_basis": [{"distance_Å": 0.4, "r²SCAN_eV": {"double_zeta": 2611.7, "triple_zeta": 2581.4, "quadruple_zeta": 2576.0}, "triple_over_quadruple_in_%": 0.2}, {"distance_Å": 0.8, "r²SCAN_eV": {"double_zeta": 325.9, "triple_zeta": 322.4, "quadruple_zeta": 322.0}, "triple_over_quadruple_in_%": 0.1}, {"distance_Å": 1.5, "r²SCAN_eV": {"double_zeta": 25.43, "triple_zeta": 25.13, "quadruple_zeta": 25.08}, "triple_over_quadruple_in_%": 0.2}, {"distance_Å": 2.0, "r²SCAN_eV": {"double_zeta": 3.64, "triple_zeta": 3.543, "quadruple_zeta": 3.524}, "triple_over_quadruple_in_%": 0.6}], "against_VASP": {"about": "How close VASP's PAW files can come. These are other runs than those above: r²SCAN without spin and with Fermi smearing of 0.3 eV, for the pair and its atoms, so that both codes treat spin and occupations alike. The values are free energies. VASP had its PBE-made files, a cubic box of 11 Å and the stated cutoff. Its error is against PySCF with all electrons, and includes those of its frozen cores, its overlapping spheres, its cutoff and its box, and that of PySCF's basis. The box's reached 3.5% in tests with Cs, at 3 eV. VASP's error is given as a percentage only where the all-electron repulsion is over 3 eV. A null is a run that didn't converge or finish, as VASP's may not where its spheres overlap far.", "values": [{"distance_Å": 0.9, "all_electrons_eV": 211.7, "VASP_eV": {"Si and Xe at 400 eV": 182.9, "Si_sv_GW and Xe_sv_GW at 900 eV": 282.0}, "error_in_%": {"Si and Xe at 400 eV": -13.6, "Si_sv_GW and Xe_sv_GW at 900 eV": 33.2}}, {"distance_Å": 1.0, "all_electrons_eV": 145.2, "VASP_eV": {"Si and Xe at 400 eV": 137.5, "Si_sv_GW and Xe_sv_GW at 900 eV": 178.5}, "error_in_%": {"Si and Xe at 400 eV": -5.3, "Si_sv_GW and Xe_sv_GW at 900 eV": 22.9}}, {"distance_Å": 1.1, "all_electrons_eV": 102.3, "VASP_eV": {"Si and Xe at 400 eV": 101.9, "Si_sv_GW and Xe_sv_GW at 900 eV": 116.0}, "error_in_%": {"Si and Xe at 400 eV": -0.3, "Si_sv_GW and Xe_sv_GW at 900 eV": 13.4}}, {"distance_Å": 1.2, "all_electrons_eV": 72.7, "VASP_eV": {"Si and Xe at 400 eV": 74.07, "Si_sv_GW and Xe_sv_GW at 900 eV": 77.21}, "error_in_%": {"Si and Xe at 400 eV": 1.9, "Si_sv_GW and Xe_sv_GW at 900 eV": 6.2}}, {"distance_Å": 1.3, "all_electrons_eV": 51.49, "VASP_eV": {"Si and Xe at 400 eV": 52.75, "Si_sv_GW and Xe_sv_GW at 900 eV": 52.65}, "error_in_%": {"Si and Xe at 400 eV": 2.4, "Si_sv_GW and Xe_sv_GW at 900 eV": 2.3}}, {"distance_Å": 1.4, "all_electrons_eV": 36.13, "VASP_eV": {"Si and Xe at 400 eV": 37.02, "Si_sv_GW and Xe_sv_GW at 900 eV": 36.42}, "error_in_%": {"Si and Xe at 400 eV": 2.5, "Si_sv_GW and Xe_sv_GW at 900 eV": 0.8}}, {"distance_Å": 1.5, "all_electrons_eV": 25.1, "VASP_eV": {"Si and Xe at 400 eV": 25.75, "Si_sv_GW and Xe_sv_GW at 900 eV": 25.2}, "error_in_%": {"Si and Xe at 400 eV": 2.6, "Si_sv_GW and Xe_sv_GW at 900 eV": 0.4}}, {"distance_Å": 1.6, "all_electrons_eV": 17.29, "VASP_eV": {"Si and Xe at 400 eV": 17.82, "Si_sv_GW and Xe_sv_GW at 900 eV": 17.33}, "error_in_%": {"Si and Xe at 400 eV": 3.0, "Si_sv_GW and Xe_sv_GW at 900 eV": 0.2}}, {"distance_Å": 1.8, "all_electrons_eV": 8.048, "VASP_eV": {"Si and Xe at 400 eV": 8.42, "Si_sv_GW and Xe_sv_GW at 900 eV": 8.051}, "error_in_%": {"Si and Xe at 400 eV": 4.6, "Si_sv_GW and Xe_sv_GW at 900 eV": 0.0}}, {"distance_Å": 2.0, "all_electrons_eV": 3.64, "VASP_eV": {"Si and Xe at 400 eV": 3.888, "Si_sv_GW and Xe_sv_GW at 900 eV": 3.634}, "error_in_%": {"Si and Xe at 400 eV": 6.8, "Si_sv_GW and Xe_sv_GW at 900 eV": -0.2}}, {"distance_Å": 2.2, "all_electrons_eV": 1.579, "VASP_eV": {"Si and Xe at 400 eV": 1.732, "Si_sv_GW and Xe_sv_GW at 900 eV": 1.57}}]}, "run_times": ["a free atom's levels in PySCF, in r²SCAN and then Hartree–Fock, to choose its frozen core, 2 runs (1 atoms): 2 to 4 s each on 16 vCPUs (AMD EPYC).", "all-electron runs of a free atom in PySCF: a search of its configurations in r²SCAN, and then LDA, PBE0, ωB97M-V, Hartree–Fock, MP2 and CCSD(T), 2 runs (1 atoms): 9 to 33 s each on 16 vCPUs (AMD EPYC).", "all-electron runs of the pair at each distance in PySCF: a search of its configurations in r²SCAN, and then LDA, PBE0, ωB97M-V, Hartree–Fock, MP2 and CCSD(T) (2 atoms): 2,365 s on 32 vCPUs (Intel Xeon).", "a search of the pair's configurations, in all-electron Hartree–Fock in PySCF (2 atoms): 894 s on 16 vCPUs (Intel Xeon).", "all-electron r²SCAN single points without spin in PySCF, of the pair and its atoms (2 atoms): 65 s on 16 vCPUs (AMD EPYC)."]}